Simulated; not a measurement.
{"formula": "Na2MgSe2", "space_group": "Ibam", "property": "spin–orbit splittings at the band edges", "method": {"name": "r²SCAN with spin–orbit coupling", "program": "dft", "known_error": "In our tests on 11 semiconductors with no atom heavier than tellurium, r²SCAN's split-off energies were typically 5% under the measured ones (in Carrier and Wei, arXiv:cond-mat/0403409), while its gaps are usually too narrow, and its spin splittings have had only one test against measurement (Sakano et al., arXiv:1205.3005)."}, "notes": ["The bands, and so the gap, were made self-consistent with spin–orbit coupling, with no atom moved.", "The crystal has an inversion, which with time reversal keeps every level twofold, so no band's spins are split.", "The remaining notes are on the crystal's structure and ground state.", "The gap in r²SCAN+rVV10 is typically 20 to 30% too narrow, by our tests."], "caution": "Some of these results are doubtful; see the notes after them.", "values": {"r²SCAN_gap_without_the_coupling_eV": 2.9, "r²SCAN_gap_with_the_coupling_eV": 2.84, "valence_top_at": "Γ", "conduction_bottom_at": "Γ", "valence_spin_splitting_meV": 0, "valence_spin_splitting_coefficient_α_eV_Å": 0, "conduction_spin_splitting_meV": 0, "conduction_spin_splitting_coefficient_α_eV_Å": 0}, "structure": {"cell": {"a": 6.982, "b": 11.354, "c": 6.284}, "sites": [["Na", "8j", 0.1368, 0.3587, 0], ["Mg", "4a", 0, 0, 0.25], ["Se", "8j", 0.2246, 0.1127, 0]], "relaxed_in": "r²SCAN+rVV10", "starting_structure": "a calculated one, made by putting other elements into a structure from the Materials Project or the Crystallography Open Database and relaxing it with the learned potential PET-OMat"}, "ground_state": {"method": "r²SCAN+rVV10", "program": "dft", "energy_above_hull_meV_per_atom": 31, "magnetic_order": "none"}, "notes_on_the_results": {"notes": ["Without the coupling, the valence edge at Γ has three levels within 313 meV. With it, the second pair of levels there lies 204 meV lower than the first, and the third 518 meV lower. The closest fit to one threefold level has a split-off energy of 357 meV. That doesn't count as a value, since levels so far apart may be unrelated, and fit by chance.", "Without the coupling, the conduction edge isn't a threefold level that lies clear of the other bands, so it gets no split-off energy.", "The remaining notes are on the crystal's structure and ground state.", "The crystal lies 31 meV per atom above another structure of this formula, one from our own calculations in space group P2_1/c."]}, "run_times": {"this_property": ["r²SCAN single point, 2 runs (10 atoms): 7 s (144 k-points) and 8 s (36 k-points) on 4 vCPUs.", "r²SCAN single point with band energies, 2 runs (10 atoms, 36 k-points): 8 s (bands at 12 k-points) and 12 s (bands at 65 k-points) on 4 vCPUs (Intel Xeon).", "r²SCAN+SOC single point with band energies (10 atoms, 36 k-points, with a search for the band edges over many further k-points): 5 s on 16 vCPUs (AMD EPYC).", "Together these used 3.7 vCPU-minutes."]}}